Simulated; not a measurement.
{"formula": "Ag2MnP2S6", "space_group": "C2/c", "property": "electronic permittivity and Born charges", "method": {"name": "HSE06 perturbation theory, with the ions held, on the structure from r²SCAN+rVV10, in its magnetic order", "program": "dft", "known_error": "In our tests of HSE06 on 15 magnetic insulators, beside four in which it gave no value or didn't finish, the electronic permittivity was typically 6% from the measured one, and no crystal's mean error was much over 10%, except in two compounds of Eu, whose values were 20 and 51% too high, but no tested crystal was made of layers or chains."}, "notes": ["The indices and the reflectance, at normal incidence, hold well below the gap and above the vibrations, and the polarisability is by Clausius and Mossotti's relation. A single permittivity is a mean over directions, and the single index and the reflectance follow from the mean electronic permittivity. The principal indices are listed lowest first, and the birefringence is their spread.", "Tensors have x along a and y in the plane of a and b, and a Born tensor is that of the atom at its site's listed position, with a row for each direction of the field. An element's sites are numbered in the structure's order.", "The structure's stability wasn't tested in HSE06.", "The remaining notes are on the crystal's structure and ground state.", "Without a U, the gap in r²SCAN+rVV10 of a compound with moments on an open d shell can be several times too narrow.", "r²SCAN+rVV10 can choose the wrong magnetic order, or give one to a crystal that really has none."], "caution": "Some of these results are doubtful; see the notes after them.", "structure": {"cell": {"a": 6.319, "b": 10.925, "c": 13.271, "beta": 98.62}, "sites": [["Ag", "8f", 0.0413, 0.082, 0.3657], ["Mn", "4e", 0, 0.4176, 0.25], ["P", "8f", 0.0301, 0.2507, 0.8355], ["S", "8f", 0.064, 0.4179, 0.62], ["S", "8f", 0.1505, 0.1127, 0.6179], ["S", "8f", 0.1506, 0.2777, 0.1231]], "relaxed_in": "r²SCAN+rVV10", "starting_structure": "a guess, made by putting other elements into another crystal's structure, and relaxing or resizing it with learned potentials"}, "values": {"electronic_permittivity": 5.86, "refractive_index": 2.42, "principal_refractive_indices": [2.136, 2.55, 2.555], "birefringence": 0.419, "reflectance_below_the_gap": 0.173, "electronic_polarisability_Å3_per_formula_unit": 33.4, "electronic_permittivity_tensor": [[6.5, 0, 0], [0, 6.53, 0], [0, 0, 4.56]], "born_charges_e": [{"site": "Ag", "mean": 0.96, "tensor": [[1.03, -0.1, -0.03], [0.09, 1.02, 0.04], [0, 0.03, 0.84]]}, {"site": "Mn", "mean": 2.32, "tensor": [[2.63, 0, 0.02], [0, 2.7, 0], [0.04, 0, 1.62]]}, {"site": "P", "mean": 2.2, "tensor": [[2.78, -0.25, 0.02], [0.22, 2.75, -0.05], [-0.06, -0.09, 1.06]]}, {"site": "S1", "mean": -1.42, "tensor": [[-1.21, -0.38, 0.27], [-0.23, -2.21, 0.02], [0.16, 0.13, -0.83]]}, {"site": "S2", "mean": -1.49, "tensor": [[-1.68, 0.52, -0.09], [0.62, -1.73, -0.33], [0.06, -0.28, -1.04]]}, {"site": "S3", "mean": -1.42, "tensor": [[-2.23, 0.34, -0.18], [0.21, -1.19, -0.24], [-0.19, -0.09, -0.83]]}]}, "ground_state": {"method": "r²SCAN+rVV10", "program": "dft", "energy_above_hull_meV_per_atom": 0, "magnetic_order": "antiferromagnetic"}, "notes_on_the_results": {"notes": ["Those differ slightly, which adds to the error of any difference between the runs, and can by itself fail a check.", "The field's k-mesh was a little too coarse. So HSE06's response is corrected by half of the change that PBEsol+U shows from that mesh to a converged one, since HSE06's electronic permittivity changed by about that share in our tests. Uncorrected, the mean electronic permittivity is 5.74.", "Light that passes straight through the layers has indices of 2.550 and 2.555, which differ by 0.005."]}, "run_times": {"this_property": ["HSE06 single point (44 atoms, 6 k-points, spin-polarised): 79 s on 16 vCPUs (AMD EPYC).", "HSE06 DFPT permittivity and Born charges with their ground state (44 atoms, 6 k-points, spin-polarised): 1.9 h on 32 vCPUs (Intel Xeon).", "PBEsol+U single point, 2 runs (44 atoms, spin-polarised): 13 s (16 k-points) and 22 s (54 k-points) on 16 vCPUs (AMD EPYC).", "PBEsol+U single point with band energies, 2 runs (44 atoms, 54 k-points, spin-polarised): 47 s (bands at 6 k-points) and 1.8 min (bands at 62 k-points) on 16 vCPUs (Intel Xeon).", "PBEsol+U DFPT permittivity and Born charges with their ground state (44 atoms, 6 k-points, spin-polarised): 11 min on 16 vCPUs (Intel Xeon).", "PBEsol+U DFPT permittivity and Born charges with their ground state (44 atoms, 20 k-points, further k-points of its own for the field's response, spin-polarised): 3.6 min on 16 vCPUs (AMD EPYC).", "Together these used 66 vCPU-hours."]}}